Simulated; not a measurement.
{"formula": "Rb2Cu2MnCl6", "space_group": "C2/m", "property": "relaxed structure and formation energy", "method": {"name": "r²SCAN+U+rVV10 (U = 1.7 eV on Mn)", "program": "dft", "known_error": "On oxides and halides with a U in our tests, it missed measured formation enthalpies by 0.03 eV per atom and volumes by 2% on average. Its competing phases and elements may have used any of our builds. Put on one zero, their energies agreed within 0.13 meV per atom in nine of ten, but about one magnetic run in fifty ended in another state."}, "notes": ["A learned potential took the relaxation's first steps, and DFT finished it. No distortion of lower symmetry was looked for, except any that an order of spins or orbitals brings, so the crystal may be unstable against one.", "The hull is built from a list of measured and predicted phases of these elements, in the same method. Most of those were relaxed by a learned potential and then loosely by DFT, which in a few left the potential's cell as it was.", "The energies of the metals with a U, and of O₂, F₂ and Cl₂, each have a shift that is fitted to measured formation enthalpies.", "A label such as Cl1 counts that element's sites, in the structure's order.", "The formation energy is relative to bcc Rb, fcc Cu, Mn's fitted energy and Cl₂'s fitted energy.", "Our list of phases has no other structure of this formula, so none was compared.", "r²SCAN binds monovalent Cu in halides too weakly against divalent Cu and the metal, by 0.3 to 0.5 eV for each Cu atom in our tests against measurement. So it makes the real CuCl, CuBr and CuI unstable, and halides with less Cu too stable.", "Its gap is called direct or indirect in the zone of the magnetic cell, which is twice as large as the crystal's primitive cell and folds its bands.", "In our tests on five chlorides and bromides, the gap in r²SCAN with a U was up to 1.5 eV too narrow.", "r²SCAN+U+rVV10 can choose the wrong magnetic order, or give one to a crystal that really has none."], "structure": {"cell": {"a": 12.502, "b": 7.17, "c": 7.198, "beta": 121.27}, "sites": [["Rb", "4i", 0.2349, 0, 0.7126], ["Cu", "4i", 0.4397, 0, 0.2884], ["Mn", "2a", 0, 0, 0], ["Cl", "4i", 0.2376, 0, 0.1797], ["Cl", "8j", 0.0334, 0.2398, 0.2807]], "relaxed_in": "r²SCAN+U+rVV10 (U = 1.7 eV on Mn)", "before_relaxation": {"source": "a calculated one from the Alexandria database", "space_group": "C2/m", "cell": {"a": 12.637, "b": 7.244, "c": 7.415, "beta": 120.76}, "sites": [["Rb", "4i", 0.2289, 0, 0.7061], ["Cu", "4i", 0.4384, 0, 0.2823], ["Mn", "2a", 0, 0, 0], ["Cl", "4i", 0.2362, 0, 0.1722], ["Cl", "8j", 0.0312, 0.2388, 0.2722]]}}, "values": {"formation_energy_eV_per_atom": -1.466, "energy_above_hull_meV_per_atom": 42, "band_gap_eV": 2.23, "gap_is_direct": true, "least_direct_gap_eV": 2.23, "density_g_per_cm3": 3.41, "volume_Å3_per_atom": 25.07, "magnetic_order": "antiferromagnetic", "kind_of_order_is_decided_in_this_method": true, "net_moment_μB_per_formula_unit": 0.0, "dimensions_of_bonding": 3, "is_polar": false, "nearest_neighbours_Å": {"Cu–Cl": 2.22, "Mn–Cl": 2.52, "Rb–Cl": 3.29}, "neighbours": {"Rb": "10 Cl at 3.29 to 3.85 Å and 1 Cu at 3.57 Å [2 more Cl at 4.28 Å]", "Cu": "3 Cl at 2.22 Å and 1 Cu at 2.60 Å [CuCl₃ trigonal plane]", "Mn": "6 Cl (4 at 2.52 and 2 at 2.55 Å) [MnCl₆ octahedron, angles 86 to 94°]", "Cl1": "1 Cu at 2.22 Å, 1 Mn at 2.55 Å (Cu–Cl–Mn 172°) and 4 Rb (1 at 3.34, 2 at 3.65 and 1 at 3.85 Å)", "Cl2": "1 Cu at 2.22 Å, 1 Mn at 2.52 Å (Cu–Cl–Mn 136°) and 3 Rb (1 at 3.29, 1 at 3.43 and 1 at 3.79 Å)"}, "lowest_mixture_of_other_formulas": [{"formula": "RbCuCl3", "space_group": "I4/mcm", "share_of_atoms": 0.455, "formation_energy_eV_per_atom": -1.384, "structure_is_from": "the Materials Project"}, {"formula": "RbMnCl3", "space_group": "P6_3/mmc", "share_of_atoms": 0.455, "formation_energy_eV_per_atom": -1.933, "structure_is_from": "the Materials Project"}, {"formula": "Cu", "share_of_atoms": 0.091}], "energy_above_that_mixture_meV_per_atom": 42}, "notes_on_the_results": {"notes": ["Through its 3 Cl, Cu shares corners with 3 Mn. Through its 6 Cl, Mn shares corners with 6 Cu. That count leaves out Rb.", "Occupations of the d shells' natural orbitals, out of 1 for each spin, with U = 1.7 eV on Mn: Mn, majority 1.00 × 3, 0.99 × 2 and minority 0.10, 0.09, 0.03 × 3."]}, "run_times": {"relaxation_and_ground_state": ["The learned potential PET-OMat, first guess at the structure, which DFT may not use (11 atoms): 10 s on 4 vCPUs (AMD EPYC).", "r²SCAN+U+rVV10 single point, 4 runs (11 atoms, 48 k-points, spin-polarised): from 19 s to 22 s (light settings) on 4 vCPUs (Intel Xeon), summing to 82 s.", "r²SCAN+U+rVV10 single point, 8 runs (spin-polarised): from 6 s (22 atoms, 24 k-points, light settings) to 25 s (22 atoms, 72 k-points) on 16 vCPUs, summing to 2.0 min.", "r²SCAN+U+rVV10 relaxation (11 atoms, 48 k-points, spin-polarised, 5 steps): 12 s on 16 vCPUs (Intel Xeon).", "r²SCAN+U+rVV10 single point with band energies, 2 runs (22 atoms, 72 k-points, spin-polarised): 40 s (bands at 7 k-points) and 78 s (bands at 72 k-points) on 16 vCPUs (Intel Xeon).", "Together these used 73 vCPU-minutes."]}}